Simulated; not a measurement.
{"material": "amorphous La₀.₉Ba₀.₁O₁.₄₅ on 4H-SiC", "family": "amorphous insulators on GaN and silicon carbide", "design": {"channel": "4H-SiC", "host": "La", "guest": "Ba", "share": 0.1, "nitrogen": 0}, "what": "one periodic stack of partly crystallised La₀.₉Ba₀.₁O₁.₄₅ and 4H-SiC(0001), with two interfaces", "formula": "Ba3La30C120H24O60Si120", "method": "Quenched from the melt with the learned potential PET-MAD, and partly relaxed in r²SCAN with the channel's inner planes held. The barriers use this stack's line-up, HSE06 edges for the channel, and dielectric-dependent PBE0 edges for the vibrating glass. The channel is two mirrored halves, whose backs are capped with hydrogen and face each other across a gap.", "check_against_measurements": {"summary": "Barriers for holes were compared with 18 photoemission values from three groups, mostly of simple oxides on GaN. A change of insulator within one group's values was 0.63 eV off, against 1.03 eV for predicting no change, but among the metal oxides alone it was hardly better than predicting no change. Barriers for electrons failed the same check (1.6 eV off, no better than no change), and oxynitrides, the interface's own dipole and the other properties are unchecked.", "properties": {"barrier for holes": {"bar": "missed, with an error in a change of 0.63 eV, where 0.5 was allowed and predicting no change gives 1.03", "least_change_taken_as_resolved": "0.65 eV"}}, "failed": {"barrier for electrons": "an error in a change of 1.63 eV, against a bar of 0.50 and 1.60 for predicting no change"}}, "known_limit": "Against 12 measured cases on GaN and SiC, ten of this method's conduction edges were within about 0.8 eV, as often high as low. MgO's was about 3 eV too low, and that of an oxide of Al and Ti 1.5 eV too high. So a change in the barrier for electrons between insulators was no better than predicting none.", "caveats": ["By our own rule, a cell is partly crystallised if its cations' strongest Bragg peak is over half a perfect crystal's. Glassy ones have 0.15 to 0.4 of it, and some lie between.", "The hybrid's gaps of these glasses can miss those of real films by about 2 eV either way. Silica's is 9.9 eV against a measured 8.9 (Afanas'ev and Stesmans, 2000), and MgO's barriers on GaN are 2.3 eV for holes and 0.1 for electrons, against a measured 1.2 and 2.8 (Supardan and colleagues, 2019)."], "caution": "Some of these results are doubtful; see the notes after them.", "quench_ps": 13.8, "partly_crystallised": true, "strongest_bragg_peak_of_the_cations": 0.541, "barriers_ev": {"electrons": 0.2, "holes": 1.604}, "r2scan_gap_at_one_k_point_ev": 1.685, "largest_force_left_ev_angstrom": 0.041, "structure_from_learned_potential": {"lattice_angstrom": [[9.228, 5.328, 0.0], [-9.228, 5.328, 0.0], [0.0, 0.0, 46.642]], "sites_fractional": [["Si", 0.0017, 0.5002, 0.5832], ["Si", 0.1615, 0.8311, 0.5873], ["Si", 0.9934, 0.9926, 0.5888], ["Si", 0.1703, 0.3406, 0.5891], ["Si", 0.3341, 0.6722, 0.5881], ["Si", 0.3284, 0.1624, 0.5905], ["Si", 0.5019, 0.5031, 0.5901], ["Si", 0.6652, 0.8387, 0.5885], ["Si", 0.4975, 0.0003, 0.5885], ["Si", 0.6717, 0.3311, 0.588], ["Si", 0.8358, 0.6631, 0.5882], ["Si", 0.8389, 0.1696, 0.5873], ["C", 0.1678, 0.6684, 0.5732], ["C", 0.3307, 0.9997, 0.5747], ["C", 0.1641, 0.1668, 0.5763], ["C", 0.3369, 0.5044, 0.5749], ["C", 0.4992, 0.8356, 0.574], ["C", 0.5002, 0.3325, 0.5766], ["C", 0.6684, 0.6687, 0.5758], ["C", 0.833, 0.0003, 0.5739], ["C", 0.6676, 0.1648, 0.5743], ["C", 0.8326, 0.4981, 0.5729], ["C", 0.9971, 0.8307, 0.5735], ["C", 0.004, 0.3345, 0.5731], ["Si", 0.167, 0.667, 0.5331], ["Si", 0.3329, 0.0004, 0.5341], ["Si", 0.1662, 0.1666, 0.5348], ["Si", 0.3344, 0.5008, 0.5342], ["Si", 0.5, 0.8338, 0.5338], ["Si", 0.4996, 0.333, 0.5348], ["Si", 0.6668, 0.6671, 0.5345], ["Si", 0.8331, 0.9998, 0.5338], ["Si", 0.6664, 0.1659, 0.5339], ["Si", 0.8331, 0.4997, 0.5329], ["Si", 0.9992, 0.833, 0.5336], ["Si", 0.0009, 0.3334, 0.5331], ["C", 0.1667, 0.5, 0.5202], ["C", 0.3333, 0.8333, 0.5202], ["C", 0.1667, 1.0, 0.5202], ["C", 0.3333, 0.3333, 0.5202], ["C", 0.5, 0.6667, 0.5202], ["C", 0.5, 0.1667, 0.5202], ["C", 0.6667, 0.5, 0.5202], ["C", 0.8333, 0.8333, 0.5202], ["C", 0.6667, 1.0, 0.5202], ["C", 0.8333, 0.3333, 0.5202], ["C", 0.0, 0.6667, 0.5202], ["C", 0.0, 0.1667, 0.5202], ["Si", 0.1667, 0.5, 0.4796], ["Si", 0.3333, 0.8333, 0.4796], ["Si", 0.1667, 1.0, 0.4796], ["Si", 0.3333, 0.3333, 0.4796], ["Si", 0.5, 0.6667, 0.4796], ["Si", 0.5, 0.1667, 0.4796], ["Si", 0.6667, 0.5, 0.4796], ["Si", 0.8333, 0.8333, 0.4796], ["Si", 0.6667, 1.0, 0.4796], ["Si", 0.8333, 0.3333, 0.4796], ["Si", 0.0, 0.6667, 0.4796], ["Si", 0.0, 0.1667, 0.4796], ["C", 0.1667, 0.6667, 0.4661], ["C", 0.3333, 0.0, 0.4661], ["C", 0.1667, 0.1667, 0.4661], ["C", 0.3333, 0.5, 0.4661], ["C", 0.5, 0.8333, 0.4661], ["C", 0.5, 0.3333, 0.4661], ["C", 0.6667, 0.6667, 0.4661], ["C", 0.8333, 0.0, 0.4661], ["C", 0.6667, 0.1667, 0.4661], ["C", 0.8333, 0.5, 0.4661], ["C", 0.0, 0.8333, 0.4661], ["C", 0.0, 0.3333, 0.4661], ["Si", 0.1667, 0.6667, 0.4256], ["Si", 0.3333, 0.0, 0.4256], ["Si", 0.1667, 0.1667, 0.4256], ["Si", 0.3333, 0.5, 0.4256], ["Si", 0.5, 0.8333, 0.4256], ["Si", 0.5, 0.3333, 0.4256], ["Si", 0.6667, 0.6667, 0.4256], ["Si", 0.8333, 0.0, 0.4256], ["Si", 0.6667, 0.1667, 0.4256], ["Si", 0.8333, 0.5, 0.4256], ["Si", 0.0, 0.8333, 0.4256], ["Si", 0.0, 0.3333, 0.4256], ["C", 1.0, 0.5, 0.4122], ["C", 0.1667, 0.8333, 0.4122], ["C", 0.0, 0.0, 0.4122], ["C", 0.1667, 0.3333, 0.4122], ["C", 0.3333, 0.6667, 0.4122], ["C", 0.3333, 0.1667, 0.4122], ["C", 0.5, 0.5, 0.4122], ["C", 0.6667, 0.8333, 0.4122], ["C", 0.5, 1.0, 0.4122], ["C", 0.6667, 0.3333, 0.4122], ["C", 0.8333, 0.6667, 0.4122], ["C", 0.8333, 0.1667, 0.4122], ["Si", 1.0, 0.5, 0.3716], ["Si", 0.1667, 0.8333, 0.3716], ["Si", 0.0, 0.0, 0.3716], ["Si", 0.1667, 0.3333, 0.3716], ["Si", 0.3333, 0.6667, 0.3716], ["Si", 0.3333, 0.1667, 0.3716], ["Si", 0.5, 0.5, 0.3716], ["Si", 0.6667, 0.8333, 0.3716], ["Si", 0.5, 1.0, 0.3716], ["Si", 0.6667, 0.3333, 0.3716], ["Si", 0.8333, 0.6667, 0.3716], ["Si", 0.8333, 0.1667, 0.3716], ["C", 0.1667, 0.6667, 0.3581], ["C", 0.3333, 0.0, 0.3581], ["C", 0.1667, 0.1667, 0.3581], ["C", 0.3333, 0.5, 0.3581], ["C", 0.5, 0.8333, 0.3581], ["C", 0.5, 0.3333, 0.3581], ["C", 0.6667, 0.6667, 0.3581], ["C", 0.8333, 0.0, 0.3581], ["C", 0.6667, 0.1667, 0.3581], ["C", 0.8333, 0.5, 0.3581], ["C", 0.0, 0.8333, 0.3581], ["C", 0.0, 0.3333, 0.3581], ["H", 0.1667, 0.6667, 0.3351], ["H", 0.3333, 0.0, 0.3351], ["H", 0.1667, 0.1667, 0.3351], ["H", 0.3333, 0.5, 0.3351], ["H", 0.5, 0.8333, 0.3351], ["H", 0.5, 0.3333, 0.3351], ["H", 0.6667, 0.6667, 0.3351], ["H", 0.8333, 0.0, 0.3351], ["H", 0.6667, 0.1667, 0.3351], ["H", 0.8333, 0.5, 0.3351], ["H", 0.0, 0.8333, 0.3351], ["H", 0.0, 0.3333, 0.3351], ["Si", 0.0053, 0.5028, 0.999], ["Si", 0.168, 0.8364, 0.9993], ["Si", 0.0002, 0.0091, 0.0003], ["Si", 0.1711, 0.3363, 0.007], ["Si", 0.3353, 0.6672, 0.9987], ["Si", 0.3295, 0.1644, 0.0008], ["Si", 0.499, 0.4959, 0.999], ["Si", 0.6688, 0.839, 0.0001], ["Si", 0.5004, 0.0016, 0.997], ["Si", 0.6705, 0.3353, 0.998], ["Si", 0.8348, 0.6708, 0.9972], ["Si", 0.8334, 0.1678, 0.9999], ["C", 0.169, 0.6687, 0.013], ["C", 0.3352, 0.0008, 0.0131], ["C", 0.1679, 0.1677, 0.0157], ["C", 0.3386, 0.5044, 0.0143], ["C", 0.4998, 0.8356, 0.0126], ["C", 0.5011, 0.3318, 0.0128], ["C", 0.6664, 0.667, 0.012], ["C", 0.8334, 0.0035, 0.0144], ["C", 0.6667, 0.1678, 0.0124], ["C", 0.8366, 0.5035, 0.0118], ["C", 0.0, 0.8379, 0.0122], ["C", 0.0003, 0.3347, 0.0141], ["Si", 0.1671, 0.6673, 0.0535], ["Si", 0.3342, 0.9999, 0.0536], ["Si", 0.1669, 0.1663, 0.0553], ["Si", 0.3348, 0.5013, 0.0546], ["Si", 0.4996, 0.8341, 0.0533], ["Si", 0.5008, 0.3332, 0.0535], ["Si", 0.6668, 0.6665, 0.0531], ["Si", 0.8329, 0.0003, 0.0543], ["Si", 0.666, 0.1664, 0.0532], ["Si", 0.8339, 0.501, 0.053], ["Si", 0.9995, 0.8337, 0.0532], ["Si", 0.9996, 0.3336, 0.0546], ["C", 0.1667, 0.5, 0.0674], ["C", 0.3333, 0.8333, 0.0674], ["C", 0.1667, 1.0, 0.0674], ["C", 0.3333, 0.3333, 0.0674], ["C", 0.5, 0.6667, 0.0674], ["C", 0.5, 0.1667, 0.0674], ["C", 0.6667, 0.5, 0.0674], ["C", 0.8333, 0.8333, 0.0674], ["C", 0.6667, 1.0, 0.0674], ["C", 0.8333, 0.3333, 0.0674], ["C", 0.0, 0.6667, 0.0674], ["C", 0.0, 0.1667, 0.0674], ["Si", 0.1667, 0.5, 0.108], ["Si", 0.3333, 0.8333, 0.108], ["Si", 0.1667, 1.0, 0.108], ["Si", 0.3333, 0.3333, 0.108], ["Si", 0.5, 0.6667, 0.108], ["Si", 0.5, 0.1667, 0.108], ["Si", 0.6667, 0.5, 0.108], ["Si", 0.8333, 0.8333, 0.108], ["Si", 0.6667, 1.0, 0.108], ["Si", 0.8333, 0.3333, 0.108], ["Si", 0.0, 0.6667, 0.108], ["Si", 0.0, 0.1667, 0.108], ["C", 0.1667, 0.6667, 0.1215], ["C", 0.3333, 0.0, 0.1215], ["C", 0.1667, 0.1667, 0.1215], ["C", 0.3333, 0.5, 0.1215], ["C", 0.5, 0.8333, 0.1215], ["C", 0.5, 0.3333, 0.1215], ["C", 0.6667, 0.6667, 0.1215], ["C", 0.8333, 0.0, 0.1215], ["C", 0.6667, 0.1667, 0.1215], ["C", 0.8333, 0.5, 0.1215], ["C", 0.0, 0.8333, 0.1215], ["C", 0.0, 0.3333, 0.1215], ["Si", 0.1667, 0.6667, 0.162], ["Si", 0.3333, 0.0, 0.162], ["Si", 0.1667, 0.1667, 0.162], ["Si", 0.3333, 0.5, 0.162], ["Si", 0.5, 0.8333, 0.162], ["Si", 0.5, 0.3333, 0.162], ["Si", 0.6667, 0.6667, 0.162], ["Si", 0.8333, 0.0, 0.162], ["Si", 0.6667, 0.1667, 0.162], ["Si", 0.8333, 0.5, 0.162], ["Si", 0.0, 0.8333, 0.162], ["Si", 0.0, 0.3333, 0.162], ["C", 1.0, 0.5, 0.1753], ["C", 0.1667, 0.8333, 0.1753], ["C", 0.0, 0.0, 0.1753], ["C", 0.1667, 0.3333, 0.1753], ["C", 0.3333, 0.6667, 0.1753], ["C", 0.3333, 0.1667, 0.1753], ["C", 0.5, 0.5, 0.1753], ["C", 0.6667, 0.8333, 0.1753], ["C", 0.5, 1.0, 0.1753], ["C", 0.6667, 0.3333, 0.1753], ["C", 0.8333, 0.6667, 0.1753], ["C", 0.8333, 0.1667, 0.1753], ["Si", 1.0, 0.5, 0.2159], ["Si", 0.1667, 0.8333, 0.2159], ["Si", 0.0, 0.0, 0.2159], ["Si", 0.1667, 0.3333, 0.2159], ["Si", 0.3333, 0.6667, 0.2159], ["Si", 0.3333, 0.1667, 0.2159], ["Si", 0.5, 0.5, 0.2159], ["Si", 0.6667, 0.8333, 0.2159], ["Si", 0.5, 1.0, 0.2159], ["Si", 0.6667, 0.3333, 0.2159], ["Si", 0.8333, 0.6667, 0.2159], ["Si", 0.8333, 0.1667, 0.2159], ["C", 0.1667, 0.6667, 0.2294], ["C", 0.3333, 0.0, 0.2294], ["C", 0.1667, 0.1667, 0.2294], ["C", 0.3333, 0.5, 0.2294], ["C", 0.5, 0.8333, 0.2294], ["C", 0.5, 0.3333, 0.2294], ["C", 0.6667, 0.6667, 0.2294], ["C", 0.8333, 0.0, 0.2294], ["C", 0.6667, 0.1667, 0.2294], ["C", 0.8333, 0.5, 0.2294], ["C", 0.0, 0.8333, 0.2294], ["C", 0.0, 0.3333, 0.2294], ["H", 0.1667, 0.6667, 0.2524], ["H", 0.3333, 0.0, 0.2524], ["H", 0.1667, 0.1667, 0.2524], ["H", 0.3333, 0.5, 0.2524], ["H", 0.5, 0.8333, 0.2524], ["H", 0.5, 0.3333, 0.2524], ["H", 0.6667, 0.6667, 0.2524], ["H", 0.8333, 0.0, 0.2524], ["H", 0.6667, 0.1667, 0.2524], ["H", 0.8333, 0.5, 0.2524], ["H", 0.0, 0.8333, 0.2524], ["H", 0.0, 0.3333, 0.2524], ["La", 0.6245, 0.6745, 0.9336], ["O", 0.7864, 0.1091, 0.746], ["O", 0.3811, 0.3556, 0.6917], ["O", 0.7321, 0.4682, 0.6837], ["La", 0.9276, 0.4848, 0.6496], ["O", 0.7975, 0.2969, 0.8045], ["La", 0.4698, 0.2629, 0.933], ["O", 0.5185, 0.1244, 0.6844], ["O", 0.8465, 0.1786, 0.9652], ["La", 0.0135, 0.7064, 0.7166], ["O", 0.9652, 0.3476, 0.9076], ["O", 0.4932, 0.0031, 0.6234], ["O", 0.5021, 0.5079, 0.6257], ["O", 0.0081, 0.2577, 0.843], ["O", 0.335, 0.6538, 0.964], ["O", 0.973, 0.787, 0.7637], ["La", 0.6065, 0.5731, 0.7184], ["La", 0.5736, 0.3057, 0.7931], ["O", 0.8425, 0.7504, 0.7031], ["La", 0.7754, 0.7702, 0.6541], ["O", 0.6739, 0.3372, 0.9629], ["O", 0.8407, 0.6416, 0.6227], ["O", 0.866, 0.9374, 0.9095], ["O", 0.5462, 0.684, 0.6833], ["La", 0.2894, 0.9012, 0.6582], ["O", 0.4926, 0.7177, 0.799], ["O", 0.5004, 0.1496, 0.7521], ["O", 0.713, 0.0575, 0.8731], ["La", 0.1799, 0.4241, 0.8744], ["La", 0.3123, 0.8, 0.9294], ["La", 0.5234, 0.3167, 0.6553], ["O", 0.3902, 0.455, 0.8498], ["O", 0.4845, 0.4789, 0.9642], ["O", 0.9081, 0.9849, 0.8047], ["O", 0.1265, 0.4537, 0.7856], ["O", 0.8698, 0.2912, 0.6788], ["La", 0.726, 0.7406, 0.7925], ["La", 0.3201, 0.1639, 0.7248], ["O", 0.8604, 0.1867, 0.6217], ["La", 0.3287, 0.1915, 0.8609], ["O", 0.3298, 0.6864, 0.6228], ["La", 0.799, 0.286, 0.8554], ["La", 0.1255, 0.9802, 0.7952], ["O", 0.321, 0.1531, 0.6258], ["O", 0.8802, 0.5305, 0.869], ["O", 0.3337, 0.0488, 0.9043], ["La", 0.0944, 0.7496, 0.8619], ["O", 0.112, 0.9824, 0.8514], ["La", 0.9474, 0.2126, 0.7866], ["Ba", 0.4973, 0.8131, 0.853], ["O", 0.0106, 0.0479, 0.9665], ["La", 0.6948, 0.065, 0.6554], ["O", 0.6613, 0.8529, 0.6233], ["La", 0.8989, 0.9993, 0.8591], ["La", 0.6624, 0.5364, 0.8589], ["La", 0.8807, 0.5162, 0.9268], ["La", 0.3413, 0.4651, 0.7977], ["Ba", 0.0944, 0.1582, 0.6581], ["O", 0.4999, 0.001, 0.9618], ["O", 0.3024, 0.1558, 0.9664], ["O", 0.2187, 0.2717, 0.9067], ["O", 0.177, 0.3645, 0.6239], ["O", 0.6424, 0.4858, 0.9089], ["O", 0.0611, 0.7426, 0.9119], ["O", 0.9731, 0.9662, 0.623], ["O", 0.121, 0.1294, 0.7532], ["O", 0.0175, 0.4911, 0.9643], ["La", 0.7127, 0.0281, 0.9255], ["O", 0.3288, 0.2125, 0.8093], ["O", 0.8418, 0.9923, 0.6797], ["O", 0.1708, 0.8402, 0.9647], ["O", 0.2473, 0.6682, 0.8776], ["O", 0.1717, 0.9636, 0.6979], ["O", 0.5711, 0.2808, 0.8479], ["La", 0.0877, 0.9579, 0.93], ["O", 0.5128, 0.4642, 0.7658], ["O", 0.8328, 0.6741, 0.962], ["O", 0.1352, 0.6583, 0.678], ["O", 0.7508, 0.5484, 0.81], ["O", 0.7154, 0.7673, 0.8469], ["O", 0.8711, 0.4873, 0.7435], ["O", 0.6758, 0.7895, 0.7459], ["Ba", 0.5196, 0.8989, 0.7564], ["O", 0.6797, 0.8564, 0.9656], ["La", 0.0815, 0.3045, 0.9451], ["La", 0.9694, 0.5669, 0.789], ["La", 0.3467, 0.553, 0.6574], ["O", 0.5252, 0.8048, 0.9111], ["O", 0.6949, 0.3329, 0.6227], ["La", 0.7349, 0.2761, 0.7181], ["La", 0.8933, 0.9691, 0.7268], ["O", 0.1449, 0.7765, 0.8127], ["O", 0.1464, 0.8161, 0.6217]]}, "structure_after_r2scan": {"lattice_angstrom": [[9.228, 5.328, 0.0], [-9.228, 5.328, 0.0], [0.0, 0.0, 46.642]], "sites_fractional": [["Si", 0.0013, 0.5005, 0.5777], ["Si", 0.1623, 0.8339, 0.5874], ["Si", 0.9917, 0.9915, 0.5885], ["Si", 0.1688, 0.337, 0.5891], ["Si", 0.3348, 0.6698, 0.5886], ["Si", 0.3273, 0.1619, 0.5896], ["Si", 0.5021, 0.5003, 0.5903], ["Si", 0.6644, 0.836, 0.5882], ["Si", 0.4967, 0.9994, 0.5884], ["Si", 0.6683, 0.329, 0.5873], ["Si", 0.8379, 0.6634, 0.5879], ["Si", 0.8341, 0.1678, 0.5872], ["C", 0.1681, 0.6685, 0.5738], ["C", 0.3309, 0.9993, 0.5744], ["C", 0.1623, 0.1653, 0.5759], ["C", 0.3358, 0.502, 0.5754], ["C", 0.4981, 0.8338, 0.5742], ["C", 0.4992, 0.3316, 0.576], ["C", 0.6687, 0.667, 0.5759], ["C", 0.8314, 0.0003, 0.574], ["C", 0.6655, 0.1638, 0.5739], ["C", 0.832, 0.4967, 0.5727], ["C", 0.9979, 0.8309, 0.5733], ["C", 0.0022, 0.3336, 0.5735], ["Si", 0.168, 0.668, 0.5326], ["Si", 0.3329, 0.0005, 0.5341], ["Si", 0.1661, 0.1663, 0.5347], ["Si", 0.3348, 0.5004, 0.5345], ["Si", 0.5, 0.8334, 0.534], ["Si", 0.4991, 0.3325, 0.5347], ["Si", 0.667, 0.6671, 0.5346], ["Si", 0.8324, 0.9995, 0.5339], ["Si", 0.6655, 0.165, 0.5337], ["Si", 0.8322, 0.4995, 0.5322], ["Si", 0.9995, 0.8336, 0.5336], ["Si", 0.0005, 0.3323, 0.5325], ["C", 0.1667, 0.5, 0.5202], ["C", 0.3333, 0.8333, 0.5202], ["C", 0.1667, 1.0, 0.5202], ["C", 0.3333, 0.3333, 0.5202], ["C", 0.5, 0.6667, 0.5202], ["C", 0.5, 0.1667, 0.5202], ["C", 0.6667, 0.5, 0.5202], ["C", 0.8333, 0.8333, 0.5202], ["C", 0.6667, 1.0, 0.5202], ["C", 0.8333, 0.3333, 0.5202], ["C", 0.0, 0.6667, 0.5202], ["C", 0.0, 0.1667, 0.5202], ["Si", 0.1667, 0.5, 0.4796], ["Si", 0.3333, 0.8333, 0.4796], ["Si", 0.1667, 1.0, 0.4796], ["Si", 0.3333, 0.3333, 0.4796], ["Si", 0.5, 0.6667, 0.4796], ["Si", 0.5, 0.1667, 0.4796], ["Si", 0.6667, 0.5, 0.4796], ["Si", 0.8333, 0.8333, 0.4796], ["Si", 0.6667, 1.0, 0.4796], ["Si", 0.8333, 0.3333, 0.4796], ["Si", 0.0, 0.6667, 0.4796], ["Si", 0.0, 0.1667, 0.4796], ["C", 0.1667, 0.6667, 0.4661], ["C", 0.3333, 0.0, 0.4661], ["C", 0.1667, 0.1667, 0.4661], ["C", 0.3333, 0.5, 0.4661], ["C", 0.5, 0.8333, 0.4661], ["C", 0.5, 0.3333, 0.4661], ["C", 0.6667, 0.6667, 0.4661], ["C", 0.8333, 0.0, 0.4661], ["C", 0.6667, 0.1667, 0.4661], ["C", 0.8333, 0.5, 0.4661], ["C", 0.0, 0.8333, 0.4661], ["C", 0.0, 0.3333, 0.4661], ["Si", 0.1667, 0.6667, 0.4256], ["Si", 0.3333, 0.0, 0.4256], ["Si", 0.1667, 0.1667, 0.4256], ["Si", 0.3333, 0.5, 0.4256], ["Si", 0.5, 0.8333, 0.4256], ["Si", 0.5, 0.3333, 0.4256], ["Si", 0.6667, 0.6667, 0.4256], ["Si", 0.8333, 0.0, 0.4256], ["Si", 0.6667, 0.1667, 0.4256], ["Si", 0.8333, 0.5, 0.4256], ["Si", 0.0, 0.8333, 0.4256], ["Si", 0.0, 0.3333, 0.4256], ["C", 1.0, 0.5, 0.4122], ["C", 0.1667, 0.8333, 0.4122], ["C", 0.0, 0.0, 0.4122], ["C", 0.1667, 0.3333, 0.4122], ["C", 0.3333, 0.6667, 0.4122], ["C", 0.3333, 0.1667, 0.4122], ["C", 0.5, 0.5, 0.4122], ["C", 0.6667, 0.8333, 0.4122], ["C", 0.5, 1.0, 0.4122], ["C", 0.6667, 0.3333, 0.4122], ["C", 0.8333, 0.6667, 0.4122], ["C", 0.8333, 0.1667, 0.4122], ["Si", 1.0, 0.5, 0.3716], ["Si", 0.1667, 0.8333, 0.3716], ["Si", 0.0, 0.0, 0.3716], ["Si", 0.1667, 0.3333, 0.3716], ["Si", 0.3333, 0.6667, 0.3716], ["Si", 0.3333, 0.1667, 0.3716], ["Si", 0.5, 0.5, 0.3716], ["Si", 0.6667, 0.8333, 0.3716], ["Si", 0.5, 1.0, 0.3716], ["Si", 0.6667, 0.3333, 0.3716], ["Si", 0.8333, 0.6667, 0.3716], ["Si", 0.8333, 0.1667, 0.3716], ["C", 0.1667, 0.6667, 0.3581], ["C", 0.3333, 0.0, 0.3581], ["C", 0.1667, 0.1667, 0.3581], ["C", 0.3333, 0.5, 0.3581], ["C", 0.5, 0.8333, 0.3581], ["C", 0.5, 0.3333, 0.3581], ["C", 0.6667, 0.6667, 0.3581], ["C", 0.8333, 0.0, 0.3581], ["C", 0.6667, 0.1667, 0.3581], ["C", 0.8333, 0.5, 0.3581], ["C", 0.0, 0.8333, 0.3581], ["C", 0.0, 0.3333, 0.3581], ["H", 0.1667, 0.6667, 0.3351], ["H", 0.3333, 0.0, 0.3351], ["H", 0.1667, 0.1667, 0.3351], ["H", 0.3333, 0.5, 0.3351], ["H", 0.5, 0.8333, 0.3351], ["H", 0.5, 0.3333, 0.3351], ["H", 0.6667, 0.6667, 0.3351], ["H", 0.8333, 0.0, 0.3351], ["H", 0.6667, 0.1667, 0.3351], ["H", 0.8333, 0.5, 0.3351], ["H", 0.0, 0.8333, 0.3351], ["H", 0.0, 0.3333, 0.3351], ["Si", 0.0047, 0.5027, 0.9992], ["Si", 0.1679, 0.8353, 0.9993], ["Si", 0.9974, 0.0061, 0.0002], ["Si", 0.1693, 0.3338, 0.0113], ["Si", 0.3325, 0.6654, 0.9988], ["Si", 0.3296, 0.1633, 0.001], ["Si", 0.4987, 0.494, 0.9986], ["Si", 0.6672, 0.8357, 0.9999], ["Si", 0.4999, 0.9995, 0.997], ["Si", 0.6695, 0.3331, 0.9981], ["Si", 0.8346, 0.6684, 0.9972], ["Si", 0.8309, 0.1641, 1.0], ["C", 0.1679, 0.6678, 0.0132], ["C", 0.3349, 0.9998, 0.0131], ["C", 0.1663, 0.1657, 0.0156], ["C", 0.3366, 0.5015, 0.0138], ["C", 0.4986, 0.8329, 0.0125], ["C", 0.5006, 0.3307, 0.0128], ["C", 0.6656, 0.6649, 0.0119], ["C", 0.8317, 0.0006, 0.0144], ["C", 0.666, 0.1661, 0.0124], ["C", 0.8358, 0.5014, 0.0119], ["C", 0.9997, 0.8366, 0.012], ["C", 0.0001, 0.3331, 0.0138], ["Si", 0.1669, 0.6677, 0.0535], ["Si", 0.3346, 0.9998, 0.0534], ["Si", 0.1664, 0.1651, 0.0557], ["Si", 0.3354, 0.5017, 0.055], ["Si", 0.4993, 0.8339, 0.0531], ["Si", 0.5012, 0.3328, 0.0534], ["Si", 0.6669, 0.666, 0.053], ["Si", 0.8322, 0.9993, 0.0541], ["Si", 0.6654, 0.1656, 0.0531], ["Si", 0.8338, 0.5009, 0.0529], ["Si", 0.9991, 0.8333, 0.053], ["Si", 0.9986, 0.3331, 0.0551], ["C", 0.1667, 0.5, 0.0674], ["C", 0.3333, 0.8333, 0.0674], ["C", 0.1667, 1.0, 0.0674], ["C", 0.3333, 0.3333, 0.0674], ["C", 0.5, 0.6667, 0.0674], ["C", 0.5, 0.1667, 0.0674], ["C", 0.6667, 0.5, 0.0674], ["C", 0.8333, 0.8333, 0.0674], ["C", 0.6667, 1.0, 0.0674], ["C", 0.8333, 0.3333, 0.0674], ["C", 0.0, 0.6667, 0.0674], ["C", 0.0, 0.1667, 0.0674], ["Si", 0.1667, 0.5, 0.108], ["Si", 0.3333, 0.8333, 0.108], ["Si", 0.1667, 1.0, 0.108], ["Si", 0.3333, 0.3333, 0.108], ["Si", 0.5, 0.6667, 0.108], ["Si", 0.5, 0.1667, 0.108], ["Si", 0.6667, 0.5, 0.108], ["Si", 0.8333, 0.8333, 0.108], ["Si", 0.6667, 1.0, 0.108], ["Si", 0.8333, 0.3333, 0.108], ["Si", 0.0, 0.6667, 0.108], ["Si", 0.0, 0.1667, 0.108], ["C", 0.1667, 0.6667, 0.1215], ["C", 0.3333, 0.0, 0.1215], ["C", 0.1667, 0.1667, 0.1215], ["C", 0.3333, 0.5, 0.1215], ["C", 0.5, 0.8333, 0.1215], ["C", 0.5, 0.3333, 0.1215], ["C", 0.6667, 0.6667, 0.1215], ["C", 0.8333, 0.0, 0.1215], ["C", 0.6667, 0.1667, 0.1215], ["C", 0.8333, 0.5, 0.1215], ["C", 0.0, 0.8333, 0.1215], ["C", 0.0, 0.3333, 0.1215], ["Si", 0.1667, 0.6667, 0.162], ["Si", 0.3333, 0.0, 0.162], ["Si", 0.1667, 0.1667, 0.162], ["Si", 0.3333, 0.5, 0.162], ["Si", 0.5, 0.8333, 0.162], ["Si", 0.5, 0.3333, 0.162], ["Si", 0.6667, 0.6667, 0.162], ["Si", 0.8333, 0.0, 0.162], ["Si", 0.6667, 0.1667, 0.162], ["Si", 0.8333, 0.5, 0.162], ["Si", 0.0, 0.8333, 0.162], ["Si", 0.0, 0.3333, 0.162], ["C", 1.0, 0.5, 0.1753], ["C", 0.1667, 0.8333, 0.1753], ["C", 0.0, 0.0, 0.1753], ["C", 0.1667, 0.3333, 0.1753], ["C", 0.3333, 0.6667, 0.1753], ["C", 0.3333, 0.1667, 0.1753], ["C", 0.5, 0.5, 0.1753], ["C", 0.6667, 0.8333, 0.1753], ["C", 0.5, 1.0, 0.1753], ["C", 0.6667, 0.3333, 0.1753], ["C", 0.8333, 0.6667, 0.1753], ["C", 0.8333, 0.1667, 0.1753], ["Si", 1.0, 0.5, 0.2159], ["Si", 0.1667, 0.8333, 0.2159], ["Si", 0.0, 0.0, 0.2159], ["Si", 0.1667, 0.3333, 0.2159], ["Si", 0.3333, 0.6667, 0.2159], ["Si", 0.3333, 0.1667, 0.2159], ["Si", 0.5, 0.5, 0.2159], ["Si", 0.6667, 0.8333, 0.2159], ["Si", 0.5, 1.0, 0.2159], ["Si", 0.6667, 0.3333, 0.2159], ["Si", 0.8333, 0.6667, 0.2159], ["Si", 0.8333, 0.1667, 0.2159], ["C", 0.1667, 0.6667, 0.2294], ["C", 0.3333, 0.0, 0.2294], ["C", 0.1667, 0.1667, 0.2294], ["C", 0.3333, 0.5, 0.2294], ["C", 0.5, 0.8333, 0.2294], ["C", 0.5, 0.3333, 0.2294], ["C", 0.6667, 0.6667, 0.2294], ["C", 0.8333, 0.0, 0.2294], ["C", 0.6667, 0.1667, 0.2294], ["C", 0.8333, 0.5, 0.2294], ["C", 0.0, 0.8333, 0.2294], ["C", 0.0, 0.3333, 0.2294], ["H", 0.1667, 0.6667, 0.2524], ["H", 0.3333, 0.0, 0.2524], ["H", 0.1667, 0.1667, 0.2524], ["H", 0.3333, 0.5, 0.2524], ["H", 0.5, 0.8333, 0.2524], ["H", 0.5, 0.3333, 0.2524], ["H", 0.6667, 0.6667, 0.2524], ["H", 0.8333, 0.0, 0.2524], ["H", 0.6667, 0.1667, 0.2524], ["H", 0.8333, 0.5, 0.2524], ["H", 0.0, 0.8333, 0.2524], ["H", 0.0, 0.3333, 0.2524], ["La", 0.6347, 0.6715, 0.933], ["O", 0.7788, 0.0764, 0.7458], ["O", 0.3781, 0.3304, 0.6912], ["O", 0.7331, 0.4368, 0.6832], ["La", 0.9146, 0.4473, 0.6503], ["O", 0.7886, 0.2664, 0.8035], ["La", 0.4658, 0.2568, 0.9335], ["O", 0.5241, 0.0961, 0.6837], ["O", 0.8469, 0.1774, 0.9653], ["La", 0.0064, 0.6758, 0.7157], ["O", 0.9619, 0.3206, 0.9095], ["O", 0.4945, 0.0044, 0.6234], ["O", 0.5034, 0.501, 0.6258], ["O", 0.0024, 0.2305, 0.8431], ["O", 0.3263, 0.6449, 0.9643], ["O", 0.9728, 0.7583, 0.7629], ["La", 0.597, 0.5431, 0.7172], ["La", 0.5617, 0.269, 0.7925], ["O", 0.836, 0.7207, 0.7013], ["La", 0.7668, 0.7487, 0.6531], ["O", 0.6717, 0.3345, 0.9629], ["O", 0.848, 0.6374, 0.6219], ["O", 0.8592, 0.9147, 0.91], ["O", 0.5381, 0.662, 0.683], ["La", 0.289, 0.8732, 0.6586], ["O", 0.4861, 0.685, 0.7981], ["O", 0.4868, 0.1091, 0.7527], ["O", 0.709, 0.035, 0.8726], ["La", 0.1733, 0.3994, 0.8746], ["La", 0.3144, 0.7945, 0.9297], ["La", 0.5149, 0.2847, 0.6554], ["O", 0.3827, 0.4275, 0.8494], ["O", 0.4835, 0.4778, 0.9638], ["O", 0.9018, 0.9583, 0.8046], ["O", 0.1212, 0.4263, 0.7857], ["O", 0.8715, 0.2654, 0.6799], ["La", 0.7221, 0.7185, 0.7929], ["La", 0.3141, 0.1446, 0.7272], ["O", 0.8528, 0.1912, 0.6216], ["La", 0.3228, 0.168, 0.8611], ["O", 0.3274, 0.68, 0.6234], ["La", 0.793, 0.2597, 0.8542], ["La", 0.1182, 0.9508, 0.7958], ["O", 0.3177, 0.1541, 0.6247], ["O", 0.8773, 0.5051, 0.8682], ["O", 0.3306, 0.0379, 0.9051], ["La", 0.0909, 0.7261, 0.8629], ["O", 0.1065, 0.9574, 0.8519], ["La", 0.9423, 0.1845, 0.7856], ["Ba", 0.4928, 0.783, 0.854], ["O", 0.0094, 0.0468, 0.9663], ["La", 0.693, 0.0426, 0.6552], ["O", 0.6584, 0.8448, 0.6231], ["La", 0.8926, 0.9744, 0.8593], ["La", 0.6555, 0.5084, 0.8581], ["La", 0.8762, 0.5036, 0.9275], ["La", 0.3339, 0.4337, 0.7963], ["Ba", 0.0934, 0.1419, 0.6586], ["O", 0.5003, 0.998, 0.9617], ["O", 0.299, 0.1549, 0.9668], ["O", 0.2147, 0.2572, 0.9082], ["O", 0.1661, 0.3536, 0.6239], ["O", 0.6406, 0.4727, 0.9085], ["O", 0.0543, 0.7289, 0.9122], ["O", 0.9665, 0.9623, 0.6225], ["O", 0.1084, 0.1028, 0.7538], ["O", 0.0166, 0.4884, 0.9646], ["La", 0.7171, 0.0204, 0.926], ["O", 0.3198, 0.1812, 0.8092], ["O", 0.8395, 0.9687, 0.6796], ["O", 0.172, 0.8377, 0.9647], ["O", 0.2435, 0.6442, 0.8794], ["O", 0.1747, 0.9384, 0.699], ["O", 0.5636, 0.2523, 0.8477], ["La", 0.0855, 0.9494, 0.9305], ["O", 0.4793, 0.4009, 0.7605], ["O", 0.8342, 0.6692, 0.962], ["O", 0.1363, 0.6306, 0.6773], ["O", 0.7316, 0.5151, 0.8078], ["O", 0.7123, 0.7407, 0.8469], ["O", 0.8718, 0.4583, 0.7431], ["O", 0.6674, 0.7531, 0.7457], ["Ba", 0.5119, 0.8662, 0.7551], ["O", 0.6786, 0.8503, 0.9654], ["La", 0.0861, 0.3054, 0.9467], ["La", 0.9607, 0.538, 0.7888], ["La", 0.3378, 0.5334, 0.6573], ["O", 0.5257, 0.7952, 0.9116], ["O", 0.6923, 0.3345, 0.6218], ["La", 0.7296, 0.2443, 0.7187], ["La", 0.8867, 0.9368, 0.7264], ["O", 0.1319, 0.7462, 0.8132], ["O", 0.152, 0.8226, 0.6217]]}, "definitions": "The barrier for holes is the channel's valence edge less the insulator's, and that for electrons is the insulator's conduction edge less the channel's. By our own rule, the glass's valence edge passes over one filled level for every 20 anions, which in oxides usually puts it 0.2 to 0.7 eV under the highest, and with nitrogen can put it further. Its conduction edge passes over up to as many empty levels that are spread over fewer than ten atoms.", "notes_on_the_results": {"caveats": ["Half or more of this design's stacks partly crystallised, so its mean barriers aren't those of a wholly amorphous insulator."]}, "run_times": ["r²SCAN and HSE06 on the channel's crystal (8 atoms): 8 s on 16 vCPUs (Intel Xeon).", "melt, quench and vibrations of the glass with PET-MAD, 6 runs (93 atoms): 1,016 to 1,353 s each on 4 vCPUs (AMD EPYC).", "r²SCAN relaxation of the glass in the DFT code, 6 runs (93 atoms): 208 to 926 s each on 16 vCPUs (Intel Xeon).", "levels of the glass in the DFT code, once with HSE06 and twice with dielectric-dependent PBE0, 6 runs (93 atoms): 450 to 1,566 s each on 16 vCPUs (Intel Xeon).", "melt and quench of the insulator on the channel with PET-MAD, 10 runs (261 atoms): 1,028 to 2,006 s each on 16 vCPUs (AMD EPYC).", "r²SCAN relaxation of the stack in the DFT code, 10 runs (357 atoms): 230 to 649 s each on 16 vCPUs (Intel Xeon)."]}